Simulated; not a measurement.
{"formula": "TaON", "space_group": "P2_1/c", "property": "point defect", "of": {"defect": "Si on N's site"}, "method": {"name": "r²SCAN supercell at one k-point, searched from several starting structures in PBEsol, relaxed in VASP, given its energies by single points in our DFT code, corrected for its size, and set against HSE06's band edges, with VASP's changes of energy in a larger supercell of 192 atoms", "program": "VASP 6.6.1 for the supercells' structures, with our DFT code for their energies, our DFT code for the band edges and the permittivity, and pydefect 0.10.1 for the correction", "known_error": "Twenty-four acceptors' levels were 0.26 eV from measured ones on average, and mostly too deep; formation energies were 0.5 eV off for Schottky and Frenkel pairs, nearly all in halides, and a like calculation of neutral oxygen vacancies was 0.8 eV off; those tests had no larger supercell, with which 21 acceptors' error fell from 0.22 to 0.16 eV. All those tests but the oxygen vacancies' had VASP's energies for the supercells, and not our DFT code's. The cells weren't relaxed again in our DFT code, which would usually change the energies only slightly."}, "notes": ["Charges from +3 to −1 were calculated, in a supercell of 96 atoms whose images lie 10.4 Å apart. There, at one mean-value k-point, away from Γ, VASP relaxed 38 defect structures with PBEsol, and then, with r²SCAN, the best at each charge that the defect held. A relaxation stops, often at its first step in the second functional, once it is predicted to gain under 4 meV more in the first or 8 meV in the second, and that gain is counted. One that runs out of steps may have up to 50 meV left. The size correction (after Kumagai and Oba) uses a static permittivity of 19 to 33 by axis.", "Its structure at a charge of +1 isn't described here, and may differ by bonds that are broken or made. No charge more positive than +3 was calculated, though it may reach one, so a level may be missing, and the formation energy too high. Only the nearest neighbours are listed, so longer bonds may be left out. In such a compound of Ta, HSE06's gap may be too wide as well as too narrow, and the levels' depths err with it. The edges' error also passes into the formation energies of charged states, and of those with a shallow or localised carrier.", "The remaining notes are on the crystal's structure and ground state.", "The gap in r²SCAN is typically 20 to 30% too narrow, by our tests."], "caution": "Some of these results are doubtful; see the notes after them.", "values": {"host_band_gap_eV": 3.12, "stable_charges": null, "transition_levels": [{"charges": "+3/+2", "above_valence_band_eV": 2.43, "below_conduction_band_eV": 0.69}, {"charges": "+2/+1", "above_valence_band_eV": null, "below_conduction_band_eV": null}, {"charges": "+1/0", "above_valence_band_eV": null, "below_conduction_band_eV": null}], "formation_energy_with_fermi_level_at_valence_band_top_eV": {"+3": -1.66, "+2": 0.77, "+1": null, "0": 6.86}, "formation_energy_with_fermi_level_in_mid_gap_eV": null, "growth_for_these_energies": {"favours_the_defect": "most", "chemical_potentials_from_elements_at_0_K_eV": {"Si": -1.42, "N": -1.45}, "in_equilibrium_with": ["solid TaN from the Materials Project", "solid SiO₂ from the Materials Project", "solid Ta₂O₅ (structure by analogy)"]}, "unpaired_electrons": {"+3": 0, "+2": 1, "+1": 2, "0": 1}}, "structure": {"cell": {"a": 4.972, "b": 5.035, "c": 5.186, "beta": 99.64}, "sites": [["Ta", "4e", 0.207, 0.0453, 0.2839], ["O", "4e", 0.4378, 0.1742, 0.653], ["N", "4e", 0.0557, 0.744, 0.5211]], "relaxed_in": "r²SCAN", "starting_structure": "a measured one from the Crystallography Open Database"}, "ground_state": {"method": "r²SCAN", "program": "our DFT code", "energy_above_hull_meV_per_atom": 0, "magnetic_order": "none"}, "notes_on_the_results": {"notes": ["Aligned by the mean electrostatic potential, HSE06's valence-band top lies 0.54 eV below r²SCAN's, and its conduction-band bottom 0.26 eV above r²SCAN's, whose gap is 2.33 eV with the supercell's settings. These values leave out spin–orbit coupling, which hardly changes the ground state's gap. Unless it is said below, a deep level stays put while those edges move, so its depth changes by that edge's shift.", "The formation energies and levels are from single points in our DFT code with r²SCAN, at the same k-point, on the structures that VASP relaxed: the perfect cell's and the defect's at charges of +3, +2, +1, 0 and −1, and also as the trapped electron distorts it. The elements' energies are our DFT code's too, as the chemical potentials are. The structures, the spins, the orbitals that decide which states count and the changes in the larger supercell are VASP's. So are r²SCAN's own gap and band edges above.", "With r²SCAN, VASP also relaxed the states that are stable or nearly so in a larger supercell, of 192 atoms whose images lie 13.1 Å apart, and corrected them likewise. That changed their energies by +0.06 eV at +3, +0.01 eV at +2, +0.02 eV at +2 with the electron trapped, +0.02 eV at +1 and −0.01 eV at 0. The results include those changes, while the structures and any other state's energy are the first cell's. Counting from the valence-band top, the first cell alone gave (+3/+2) at 2.48 eV; (+2/0) at 3.06 eV. Not all of that is settled.", "At a charge of 0 the electron has a wide orbital made of the band's own states, so that electron's energy is counted from the conduction-band bottom, and moves with it from r²SCAN to HSE06. It isn't clear whether one of its orbitals shifts with a band edge from r²SCAN to HSE06, which leaves its donor level and its acceptor level unsettled.", "At a charge of 0, with one unpaired electron and 41% of the atoms' spin on four Ta, it has 2 O at 1.69 to 1.74 Å and 1 N at 1.77 Å, where N had 4 Ta at 2.05 to 2.17 Å (of which 4 Ta are now 2.48 to 3.88 Å away), and lies 1.8 Å off the site. At a charge of +2, with one unpaired electron and 37% of the atoms' spin on one Ta, it has 2 O at 1.69 to 1.72 Å and 1 N at 1.79 Å, where N had 4 Ta at 2.05 to 2.17 Å (of which 4 Ta are now 2.54 to 3.94 Å away), and lies 1.8 Å off the site. At a charge of +3, it has 2 O at 1.67 to 1.70 Å and 1 N at 1.80 Å, where N had 4 Ta at 2.05 to 2.17 Å (of which 4 Ta are now 2.57 to 4.01 Å away), and lies 1.9 Å off the site.", "These further numbers aren't settled. A state at a charge of −1 isn't counted, since a carrier is too loosely held for this method to be trusted on its energy. If it is counted, then by r²SCAN's own states, at +3, +2, +1, 0 and −1, (+2/−1) lies 0.08 eV below the conduction-band bottom. A carrier in a wide orbital is counted from its band edge there, and moves with it from r²SCAN to HSE06. The energy of so spread an electron depends on the cell. At its one k-point, the perfect crystal's lowest empty level lies 0.19 eV above the conduction-band bottom.", "The charge +1 may be stable, since it gives way only to a state with a further electron in a wide orbital, which so small a cell favours. So its energy and levels aren't settled.", "These numbers aren't settled, and are only for information. The charges that came out stable are +3, +2 and 0. With the Fermi level at the valence-band top, the formation energy came out at 3.85 eV at a charge of +1. Counted from the valence-band top, the runs put the level (+2/0) at 3.05 eV. In mid-gap the formation energy came out at 3.03 eV.", "N₂ and O₂ are taken as no richer than at 1000 K and 1 bar, and all else is at 0 K. With the Fermi level less than 0.55 eV above the valence-band top its energy is below zero, so it would form until it had pushed the Fermi level back.", "The remaining notes are on the crystal's structure and ground state.", "Only estimates put some other structures of this formula higher, so one may still be lower. They rest partly on a stored DFT result in ABINIT's r²SCAN, shifted by a fit to the scale of our DFT code's r²SCAN, and partly on a structure that a learned potential relaxed, and DFT didn't."]}, "run_times": {"this_property": ["Our DFT code, r²SCAN single point, 8 runs: from 8 s (12 atoms, 80 k-points) to 92 s (96 atoms, 1 k-point, spin-polarised) on 4 vCPUs, summing to 8.4 min.", "Our DFT code, HSE06 single point with band energies (12 atoms, 80 k-points, bands at 5 k-points): 49 s on 16 vCPUs (AMD EPYC).", "Our DFT code, r²SCAN single point with band energies, 2 runs (12 atoms, 160 k-points): 14 s (bands at 4 k-points) and 15 s (bands at 18 k-points) on 4 vCPUs.", "Our DFT code, r²SCAN DFPT Γ-point phonons, permittivity and Born charges with their ground state (12 atoms, 120 k-points, further k-points of its own for the field's response): 18 s on 16 vCPUs (AMD EPYC).", "pydefect, finite-size charge corrections, 54 runs: 2 to 6 s each on 4 vCPUs, summing to 2.6 min.", "Its runs, timed or not, include those on the perfect crystal, and any on an element, but not those behind its hull of competing phases."]}}